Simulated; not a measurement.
{"formula": "BS2F3", "space_group": "C2/c", "property": "electronic permittivity and Born charges", "method": {"name": "HSE06 perturbation theory, with the ions held, on the structure from r²SCAN+rVV10", "program": "dft", "known_error": "In our tests of HSE06 on 19 crystals without moments, the electronic permittivity was typically 2% from the measured one, and at worst 35% too low."}, "notes": ["The indices and the reflectance, at normal incidence, hold well below the gap and above the vibrations, and the polarisability is by Clausius and Mossotti's relation. A single permittivity is a mean over directions, and the single index and the reflectance follow from the mean electronic permittivity. The principal indices are listed lowest first, and the birefringence is their spread.", "Tensors have x along a and y in the plane of a and b, and a Born tensor is that of the atom at its site's listed position, with a row for each direction of the field. An element's sites are numbered in the structure's order.", "The structure's stability wasn't tested in HSE06.", "The remaining notes are on the crystal's structure and ground state.", "The gap of a halide in r²SCAN+rVV10 is typically 25 to 35% too narrow, by our tests."], "caution": "The crystal's structure or ground state is in some doubt; see the notes after the results.", "structure": {"cell": {"a": 8.245, "b": 9.477, "c": 5.752, "beta": 104.52}, "sites": [["B", "4e", 0, 0.0995, 0.25], ["S", "8f", 0.0636, 0.4195, 0.9196], ["F", "4e", 0, 0.9595, 0.25], ["F", "8f", 0.1411, 0.1671, 0.332]], "relaxed_in": "r²SCAN+rVV10", "starting_structure": "a calculated one from the Alexandria database"}, "values": {"electronic_permittivity": 2.9, "refractive_index": 1.7, "principal_refractive_indices": [1.457, 1.491, 2.088], "birefringence": 0.63, "reflectance_below_the_gap": 0.068, "electronic_polarisability_Å3_per_formula_unit": 10.1, "electronic_permittivity_tensor": [[2.24, 0, -0.5], [0, 2.22, 0], [-0.5, 0, 4.24]], "born_charges_e": [{"site": "B", "mean": 2.21, "tensor": [[2.47, 0, 0.48], [0, 2.6, 0], [0.44, 0, 1.55]]}, {"site": "S", "mean": 0.04, "tensor": [[0.05, -0.1, -0.02], [0.07, 0.02, 0.4], [-0.02, 0.04, 0.05]]}, {"site": "F1", "mean": -0.76, "tensor": [[-0.56, 0, -0.03], [0, -1.19, 0], [-0.05, 0, -0.54]]}, {"site": "F2", "mean": -0.76, "tensor": [[-1.0, -0.2, -0.21], [-0.18, -0.73, -0.09], [-0.17, -0.05, -0.55]]}]}, "ground_state": {"method": "r²SCAN+rVV10", "program": "dft", "energy_above_hull_meV_per_atom": 57, "magnetic_order": "none"}, "notes_on_the_results": {"notes": ["The remaining notes are on the crystal's structure and ground state.", "The crystal's relaxation moved far from the starting structure."]}, "run_times": {"this_property": ["HSE06 single point (12 atoms, 24 k-points): 10 s on 16 vCPUs (Intel Xeon).", "HSE06 DFPT permittivity and Born charges with their ground state (12 atoms, 24 k-points, further k-points of its own for the field's response): 88 s on 16 vCPUs (Intel Xeon).", "Together these used 26 vCPU-minutes."]}}